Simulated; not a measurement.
{"title": "On α-AlF₃(01-12) with one added AlF₃ unit, TiCl₄ hands one Cl to one Al atom, and leaves with one of the surface's halogen atoms", "sort": "barrier of a ligand exchange", "process": "A model of a step in thermal atomic layer etching. Materials and reagents are varied systematically, so this pair needn't be a known or workable etch.", "equation": "F* + TiCl₄ → Cl* + TiFCl₃", "notation": "A star marks what is bound to the surface. Each gas is the one written molecule, though some would condense or form dimers, as those of Al and Ga do strongly.", "surface": "α-AlF₃(01-12) with one added AlF₃ unit. The reacting atom is the added Al. It starts with 5 F as neighbours, of which 1 F is terminal. Only paths that hand the ligand to that atom were searched.", "series": [{"series": "On fluorides and fluorinated surfaces, TiCl₄ hands one Cl to a metal atom, and leaves with one of the surface's halogen atoms", "what_changes": "the surface", "here": "α-AlF₃(01-12) with one added AlF₃ unit"}, {"series": "On surfaces of AlF₃, TiCl₄ hands one Cl to a metal atom, and leaves with one of the surface's halogen atoms", "what_changes": "the face or the site", "here": "α-AlF₃(01-12) with one added AlF₃ unit"}, {"series": "On α-AlF₃(01-12) with one added AlF₃ unit, a reagent hands one Cl to one Al atom, and leaves with one of the surface's halogen atoms", "what_changes": "the reagent", "here": "TiCl₄"}, {"series": "On α-AlF₃(01-12) with one added AlF₃ unit, MCl₄ hands one Cl to one Al atom, and leaves with one of the surface's halogen atoms", "what_changes": "the central atom M", "here": "Ti"}, {"series": "On α-AlF₃(01-12) with one added AlF₃ unit, TiCl₄ hands one Cl after another to one Al atom", "what_changes": "the number that the atom has already", "here": 0}, {"series": "On α-AlF₃(01-12) with one added AlF₃ unit, TiL₄ hands one L to one Al atom, and leaves with one of the surface's halogen atoms", "what_changes": "the ligand L", "here": "Cl"}], "method": {"slab": "The slab was cut from the crystal, at r²SCAN+rVV10's lattice, as a stoichiometric and nonpolar one whose ending the learned potential PET-MAD chose. Both its sides were relaxed in r²SCAN+rVV10 before its lowest atoms were held. One formula unit was then put on top, in the lowest place that the potential found, as a model of a rough surface. For this record DFT relaxed all but the 56 held atoms of the slab's 196 (Al₄₉F₁₄₇), in a periodic cell of 13.87 by 13.87 Å at 88° (1.92 nm²) that is 27.5 Å high.", "dft": "Plane-wave PAW DFT, with a cutoff of 570 eV (around which the plane waves fade out), the Γ point alone, Gaussian smearing of 0.02 eV and a dipole correction. Each gas is one molecule in a box, at the same cutoff. Structures were converged on r²SCAN+rVV10's own forces, to 0.03 eV/Å unless a doubt says otherwise, by our optimiser, in which a learned potential only chooses the next point. Each energy is then a single point with a search for lower electronic states, magnetic ones included. The values in HSE06-D3(BJ), rev-vdW-DF2, RPBE and ωB97M-V are such single points on r²SCAN+rVV10's structures, and not those methods' own minima or saddles. RPBE has no dispersion term, so can put a state that dispersion binds, as it does a large adsorbed molecule, far too high.", "search": "Paths were searched with the potential PET-MAD (PET-MAD-S 1.6, learned from r²SCAN without spin), with D3(BJ) added. From 60 choices of reacting atoms it relaxed 213 poses with the bonds half made, tried to climb from 32 of them to saddles, and drove the bonds from 20 other starts, and found 16 paths, repeats included. The choices were of these sorts: Ti goes to a terminal F of the same Al atom; Ti goes to a bridging F of the same Al atom; Ti goes to a bridging F that isn't bonded to that Al atom. 4 of the lowest paths were then tried in DFT. The record gives one that runs downhill from the gas if there is one, and otherwise the lowest, preferring those without side reactions. Each saddle has a negative curvature in DFT, and was followed down on both sides. A lower path, or another reaction altogether, may exist. Any barrier between the gas and the path's start wasn't searched for in DFT. Where a path's products lie above its saddle, it was ranked mostly by their energy in the potential. The potential also searched for deeper bound states, from about 30 starts in which the ligand had already passed. In r²SCAN+rVV10, none had a rise to the products over 0.1 eV above the path's largest.", "zero_point_terms": "They are harmonic, from the vibrations of 11 atoms at and around the reacting bonds, with all the others held.", "warnings": "The optimiser's points go through the program's interface for dynamics, which can warn of a trajectory's energy whenever the search jumps to an unrelated structure. A real change of electronic state at a given structure shows against its single point, and is then listed as a doubt."}, "known_errors": ["This sort missed our check against the temperatures at which chlorosilanes begin to exchange Cl for F on fluoride powders, which tests only an order. Over 14 cases, the path's highest point over the free reagent in r²SCAN+rVV10 put 16 of 22 like pairs (73%) in the measured order, where the mark was 75% and chance gives 50%. No other reagent or sort of surface was tested. Si(CH₃)₄, which doesn't react, lay above SiCl₄ on 5 of the 5 fluorides that have both values, where the mark was 5 of 6. No single step's measured barrier was found.", "A search with twice the effort and another seed led DFT to a highest saddle or a product over 0.1 eV lower in 8 of 28 repeated cases (by up to 1.19 eV), and to another sort of outcome in 3. On bare oxides alone, it found a lower one in 4 of 7. A finer k-mesh changed 14 cases' energies by 0.003 eV on average (0.4% of their mean size), and by at most 0.01.", "Molecules and crystals passed our check of the changes between like cases, against measured or tabulated enthalpies, which include the vibrations that these energies lack. r²SCAN+rVV10's mean errors, with their shares of the enthalpies' mean size, were 0.17 eV (5%) for 19 sublimations of halides, 0.10 eV (9%) for 13 gaseous dimers and adducts, 0.31 eV (33%) for 9 gas reactions that each exchange two to four F for Cl (half of it from InF₃ alone) and 0.33 eV (35%) for 4 reactions that form gaseous acetylacetonates. In the first two groups its values mostly lie above the enthalpies. On r²SCAN+rVV10's structures the four shares were 4, 8, 50 and 52% in HSE06-D3(BJ); 11, 10, 39 and 46% in rev-vdW-DF2; 43, 42, 41 and 53% in RPBE; 4, 5, 35 and 24% in ωB97M-V.", "Energies are electronic ones, extrapolated to no smearing, with no zero-point, thermal or entropy terms and no spin–orbit coupling. They hold for this slab and coverage, and the slab's size wasn't varied for this case."], "doubts": ["Some of these results are doubtful; see the notes after them."], "reacting_bonds": {"site_and_mechanism": "Ti goes to a terminal F of the same Al atom", "bonds_to_form": ["Cl199–Al193", "Ti197–F195"], "bonds_to_break": ["Ti197–Cl199"], "bonds_free_to_break_or_stay": ["F195–Al193"]}, "outcome": "One saddle was found on the path.", "values": [{"quantity": "barrier", "definition": "The energy of the saddle less that of the adsorbed complex. The path itself starts 1.68 eV above the latter, and no barrier between those two was calculated.", "eV": {"r²SCAN+rVV10": 1.79, "HSE06-D3(BJ)": 1.7, "rev-vdW-DF2": 1.52, "RPBE": 0.65, "ωB97M-V": 1.72}, "agreement": "The slab's 4 methods with dispersion span 0.27 eV, or 15% of r²SCAN+rVV10's value.", "zero_point_term_to_add_eV": {"r²SCAN+rVV10": -0.03}}, {"quantity": "saddle's energy from the gas", "definition": "The energy of the saddle less that of the reactants apart. It's negative where the saddle lies below the gas's level.", "eV": {"r²SCAN+rVV10": 0.14, "HSE06-D3(BJ)": 0.15, "rev-vdW-DF2": 0.26, "RPBE": 0.69, "ωB97M-V": 0.12}, "agreement": "The slab's 4 methods with dispersion agree on the sign, and span 0.14 eV, or 100% of r²SCAN+rVV10's value. RPBE, without dispersion, has the same sign as r²SCAN+rVV10.", "zero_point_term_to_add_eV": {"r²SCAN+rVV10": 0.0}}, {"quantity": "reverse barrier", "definition": "The energy of the saddle less that of the path's end.", "eV": {"r²SCAN+rVV10": 1.85, "HSE06-D3(BJ)": 1.79, "rev-vdW-DF2": 1.59, "RPBE": 1.05, "ωB97M-V": 1.79}, "agreement": "The slab's 4 methods with dispersion span 0.26 eV, or 14% of r²SCAN+rVV10's value.", "zero_point_term_to_add_eV": {"r²SCAN+rVV10": -0.03}}, {"quantity": "largest rise", "definition": "Each method's own largest rise from one state to a later one, between the reactants and the products, among the states that it calculated. In r²SCAN+rVV10 it's from the path's end to the products apart.", "eV": {"r²SCAN+rVV10": 1.81, "HSE06-D3(BJ)": 1.72, "rev-vdW-DF2": 1.52, "RPBE": 0.69, "ωB97M-V": 1.72}, "agreement": "The slab's 4 methods with dispersion span 0.29 eV, or 16% of r²SCAN+rVV10's value.", "zero_point_term_to_add_eV": {"r²SCAN+rVV10": -0.03}}, {"quantity": "adsorption energy", "definition": "The energy of the adsorbed complex less that of the reactants apart. It's negative where the gas binds. That state is a chemically bound adduct, with Ti197–F182 formed. Only places near the reacting sites were searched.", "eV": {"r²SCAN+rVV10": -1.65, "HSE06-D3(BJ)": -1.55, "rev-vdW-DF2": -1.26, "RPBE": 0.04, "ωB97M-V": -1.6}, "agreement": "The slab's 4 methods with dispersion agree on the sign, and span 0.39 eV, or 24% of r²SCAN+rVV10's value. RPBE, without dispersion, has the opposite sign to r²SCAN+rVV10.", "zero_point_term_to_add_eV": {"r²SCAN+rVV10": 0.04}}, {"quantity": "reaction energy", "definition": "The energy of the products apart less that of the reactants apart. It's negative where the step releases energy. The surface after was relaxed from this path's end, and may not be in its lowest form.", "eV": {"r²SCAN+rVV10": 0.1, "HSE06-D3(BJ)": 0.08, "rev-vdW-DF2": 0.11, "RPBE": 0.05, "ωB97M-V": 0.05}, "agreement": "The slab's 4 methods with dispersion agree on the sign, and span 0.06 eV. RPBE, without dispersion, has the same sign as r²SCAN+rVV10.", "zero_point_term_to_add_eV": {"r²SCAN+rVV10": -0.01}}, {"quantity": "reaction energy before anything leaves", "definition": "The energy of the path's end less that of the reactants apart.", "eV": {"r²SCAN+rVV10": -1.71, "HSE06-D3(BJ)": -1.64, "rev-vdW-DF2": -1.32, "RPBE": -0.36, "ωB97M-V": -1.67}, "agreement": "The slab's 4 methods with dispersion agree on the sign, and span 0.39 eV, or 23% of r²SCAN+rVV10's value. RPBE, without dispersion, has the same sign as r²SCAN+rVV10.", "zero_point_term_to_add_eV": {"r²SCAN+rVV10": 0.03}}, {"quantity": "desorption energy of what leaves", "definition": "The energy of the products apart less that of the path's end. It includes the surface's relaxation afterwards, and no barrier to it was searched for.", "eV": {"r²SCAN+rVV10": 1.81, "HSE06-D3(BJ)": 1.72, "rev-vdW-DF2": 1.43, "RPBE": 0.41, "ωB97M-V": 1.72}, "agreement": "The slab's 4 methods with dispersion agree on the sign, and span 0.38 eV, or 21% of r²SCAN+rVV10's value. RPBE, without dispersion, has the same sign as r²SCAN+rVV10.", "zero_point_term_to_add_eV": {"r²SCAN+rVV10": -0.03}}], "rate_constants": {"about": "log₁₀ of rates in s⁻¹ over one saddle at one site, by harmonic transition-state theory. Each takes its method's energies, and r²SCAN+rVV10's quantum vibrations of the atoms that the zero-point terms cover, with those under 50 cm⁻¹ raised to that. The spread is that of the methods with dispersion. It isn't the whole error, since tunnelling, other paths, anharmonic motion and the other atoms' entropy are left out. None is given where a barrier is too low for the theory, or from a molecule that the method binds by under 3kT. They haven't been checked against measurements, and aren't rates of growth or etching.", "tables": [{"of": "From the gas over the saddle. It's for a free site and an ideal gas at 1 Torr, and holds while adsorbed molecules mostly desorb again. None is given where they would mostly fill the site.", "rates": [{"celsius": 250, "log10_per_second": {"r²SCAN+rVV10": null, "HSE06-D3(BJ)": null, "rev-vdW-DF2": -2.2, "RPBE": -6.3, "ωB97M-V": null}}, {"celsius": 350, "log10_per_second": {"r²SCAN+rVV10": null, "HSE06-D3(BJ)": -0.8, "rev-vdW-DF2": -1.7, "RPBE": -5.1, "ωB97M-V": -0.5}}]}, {"of": "From the adsorbed complex over the saddle. The molecule can desorb instead, so this doesn't rank gases by how readily they react.", "rates": [{"celsius": 150, "log10_per_second": {"r²SCAN+rVV10": -7.7, "HSE06-D3(BJ)": -6.6, "rev-vdW-DF2": -4.4, "RPBE": null, "ωB97M-V": -6.8}, "spread_in_decades": 3.3}, {"celsius": 250, "log10_per_second": {"r²SCAN+rVV10": -3.6, "HSE06-D3(BJ)": -2.7, "rev-vdW-DF2": -1.0, "RPBE": null, "ωB97M-V": -2.9}, "spread_in_decades": 2.6}, {"celsius": 350, "log10_per_second": {"r²SCAN+rVV10": -0.8, "HSE06-D3(BJ)": -0.1, "rev-vdW-DF2": 1.4, "RPBE": null, "ωB97M-V": -0.2}, "spread_in_decades": 2.2}]}, {"of": "Backwards from the path's end over the saddle. The molecule can desorb instead, so this doesn't rank gases by how readily they react.", "rates": [{"celsius": 150, "log10_per_second": {"r²SCAN+rVV10": -8.8, "HSE06-D3(BJ)": -8.1, "rev-vdW-DF2": -5.7, "RPBE": 0.7, "ωB97M-V": -8.2}, "spread_in_decades": 3.1}, {"celsius": 250, "log10_per_second": {"r²SCAN+rVV10": -4.6, "HSE06-D3(BJ)": -4.0, "rev-vdW-DF2": -2.1, "RPBE": 3.1, "ωB97M-V": -4.1}, "spread_in_decades": 2.5}, {"celsius": 350, "log10_per_second": {"r²SCAN+rVV10": -1.7, "HSE06-D3(BJ)": -1.3, "rev-vdW-DF2": 0.3, "RPBE": 4.7, "ωB97M-V": -1.3}, "spread_in_decades": 2.0}]}]}, "notes": ["The bond Ti197–F195 is already made at the path's start, so the reagent is chemically bound there, and any barrier to that bond's forming is unknown."], "states": {"about": "All of these are r²SCAN+rVV10's, unless a key names another method. An atom's number is its place in the cell, and a bonded neighbour is any atom within about 1.3 times the sum of the covalent radii, which at a saddle can be a mere contact. Energies count from the surface before the step, with any arriving gas far away. An imaginary wavenumber is from DFT's curvature along a direction that the optimiser's model gave, so its size is a lower limit. A slab's gap and edges are those of the whole thin slab at its k-points, surface states and underside included, so they aren't the material's own. Where a molecule has no bound empty level, its LUMO is a state of its box. The dipole is the whole cell's, and is positive where its positive end is on top.", "in_order": [{"state": "the surface before the step", "is": "a minimum", "lengths_Å": {"F195–Al193": 1.63}, "bonded_neighbours_Å": {"Al193": "F195 1.63, F181 1.83, F196 1.84, F194 1.84, F183 1.85", "F195": "Al193 1.63"}, "bader_charges_e": {"Al193": 2.64, "F195": -0.86}, "gap_eV": {"r²SCAN+rVV10": 6.67, "HSE06-D3(BJ)": 8.11}, "band_edges_from_the_vacuum_eV": {"r²SCAN+rVV10": {"highest_filled": -9.94, "lowest_empty": -3.27}, "HSE06-D3(BJ)": {"highest_filled": -11.13, "lowest_empty": -3.02}}, "dipole_e_Å": 0.18}, {"state": "the arriving gas", "is": "a molecule of TiCl₄", "lengths_Å": {"Ti197–Cl199": 2.17}, "bonded_neighbours_Å": {"Ti197": "Cl198 2.17, Cl201 2.17, Cl200 2.17, Cl199 2.17", "Cl199": "Ti197 2.17"}, "bader_charges_e": {"Ti197": 2.03, "Cl199": -0.51}, "homo_lumo_gap_eV": {"r²SCAN+rVV10": 4.07, "HSE06-D3(BJ)": 5.11}}, {"state": "the adsorbed complex", "is": "a minimum off the path, the lowest that was found with the gas whole, which may lie at another site", "energy_eV": -1.65, "lengths_Å": {"Ti197–Cl199": 2.36, "Ti197–F182": 2.0, "Cl199–Al42": 2.45}, "bonded_neighbours_Å": {"Al42": "F164 1.78, F167 1.78, F166 1.80, F165 1.80, F168 1.80, Cl199 2.45", "F182": "Al46 1.76, Ti197 2.00", "Ti197": "F182 2.00, Cl201 2.15, Cl200 2.16, Cl199 2.36, Cl198 2.36", "Cl199": "Ti197 2.36, Al42 2.45"}, "bader_charges_e": {"Al42": 2.65, "F182": -0.82, "Ti197": 2.11, "Cl199": -0.62, "sum over the atoms from the gas": 0.03}, "gap_eV": {"r²SCAN+rVV10": 3.33, "HSE06-D3(BJ)": 4.42}, "dipole_e_Å": 0.81, "other_bonds_since_the_reactants": "Al42–Cl199, Al44–Cl198 and F182–Ti197 formed"}, {"state": "the path's start", "is": "a minimum", "energy_eV": 0.03, "lengths_Å": {"Cl199–Al193": 2.29, "Ti197–F195": 1.98, "Ti197–Cl199": 2.5, "F195–Al193": 1.82}}, {"state": "the saddle", "is": "a saddle", "energy_eV": 0.14, "lengths_Å": {"Cl199–Al193": 2.15, "Ti197–F195": 1.83, "Ti197–Cl199": 2.79, "F195–Al193": 2.25}, "angles_deg": {"Ti197–Cl199–Al193": 92, "F195–Al193–Cl199": 77, "Cl199–Ti197–F195": 69, "Al193–F195–Ti197": 122}, "imaginary_wavenumber_per_cm": 70, "bonded_neighbours_Å": {"Al193": "F194 1.85, F183 1.85, F181 1.87, F196 1.90, F195 2.25, Cl199 2.15", "F195": "Ti197 1.83, Al193 2.25", "Ti197": "F195 1.83, Cl200 2.17, Cl198 2.18, Cl201 2.18, Cl199 2.79", "Cl199": "Al193 2.15, Ti197 2.79"}, "bader_charges_e": {"Al193": 2.62, "F195": -0.71, "Ti197": 2.12, "Cl199": -0.77}, "gap_eV": {"r²SCAN+rVV10": 3.62, "HSE06-D3(BJ)": 4.67}, "dipole_e_Å": 0.48}, {"state": "the path's end", "is": "a minimum", "energy_eV": -1.71, "lengths_Å": {"Cl199–Al193": 2.07, "Ti197–F195": 1.96, "Ti197–Cl199": 6.13, "F195–Al193": 5.38}, "bonded_neighbours_Å": {"Al193": "F181 1.83, F196 1.85, F194 1.85, F183 1.86, Cl199 2.07", "F195": "Al16 1.82, Ti197 1.96", "Ti197": "F195 1.96, F178 2.07, Cl198 2.16, Cl201 2.17, Cl200 2.20", "Cl199": "Al193 2.07"}, "bader_charges_e": {"Al193": 2.6, "F195": -0.8, "Ti197": 2.16, "Cl199": -0.81}, "gap_eV": {"r²SCAN+rVV10": 3.36, "HSE06-D3(BJ)": 4.47}, "dipole_e_Å": 0.54, "other_bonds_since_the_reactants": "Al16–F195 and F178–Ti197 formed"}, {"state": "the surface after the step", "is": "a minimum", "lengths_Å": {"Cl199–Al193": 2.06}, "bonded_neighbours_Å": {"Al193": "F181 1.83, F194 1.85, F196 1.85, F183 1.86, Cl199 2.06", "Cl199": "Al193 2.06"}, "bader_charges_e": {"Al193": 2.6, "Cl199": -0.8}, "gap_eV": {"r²SCAN+rVV10": 5.61, "HSE06-D3(BJ)": 6.56}, "band_edges_from_the_vacuum_eV": {"r²SCAN+rVV10": {"highest_filled": -8.82, "lowest_empty": -3.21}, "HSE06-D3(BJ)": {"highest_filled": -9.51, "lowest_empty": -2.95}}, "dipole_e_Å": 0.25}, {"state": "the leaving gas", "is": "a molecule of TiCl₃F", "lengths_Å": {"Ti197–F195": 1.74}, "bonded_neighbours_Å": {"F195": "Ti197 1.74", "Ti197": "F195 1.74, Cl198 2.18, Cl200 2.18, Cl201 2.18"}, "bader_charges_e": {"F195": -0.59, "Ti197": 2.13}, "homo_lumo_gap_eV": {"r²SCAN+rVV10": 4.17, "HSE06-D3(BJ)": 5.21}}]}, "structures": {"about": "Positions in Å of the reacting groups and the atoms that hold them, with the vacuum along +z. The minima and saddles are r²SCAN+rVV10's. The slab is periodic in its plane, so two bonded atoms may be printed a cell apart.", "the path's start": "Al16 -2.94 3.87 14.64; F178 -3.34 0.87 16.49; F181 3.48 0.81 16.40; F183 1.09 3.37 16.58; Al193 2.30 2.03 17.14; F194 1.11 0.77 16.37; F195 1.12 1.83 18.52; F196 3.54 3.24 16.37; Ti197 1.67 1.86 20.42; Cl198 2.58 0.17 21.43; Cl199 3.68 2.18 18.97; Cl200 -0.44 1.56 20.90; Cl201 2.09 3.68 21.51", "the saddle": "Al16 -2.94 3.87 14.64; F178 -3.35 0.89 16.48; F181 3.49 0.82 16.38; F183 1.09 3.38 16.57; Al193 2.25 2.04 17.09; F194 1.11 0.76 16.39; F195 0.47 1.91 18.45; F196 3.55 3.23 16.38; Ti197 0.62 1.96 20.27; Cl198 1.42 0.24 21.35; Cl199 3.12 2.06 19.05; Cl200 -1.51 1.82 20.71; Cl201 1.15 3.86 21.17", "the path's end": "Al16 -2.93 3.83 14.81; F178 -3.26 0.88 16.49; F181 3.50 0.85 16.38; F183 1.04 3.38 16.55; Al193 2.29 2.08 17.01; F194 1.07 0.82 16.40; F195 -2.91 3.37 16.58; F196 3.58 3.27 16.44; Ti197 -3.72 2.25 17.97; Cl198 -2.23 1.34 19.25; Cl199 2.30 2.01 19.07; Cl200 -5.63 1.16 18.09; Cl201 -4.23 4.02 19.12"}, "notes_on_the_results": {"doubts": ["The path's start lies 1.68 eV above the adsorbed complex. No path up to it was converged, so a higher saddle may lie there.", "DFT also converged a saddle 0.59 eV lower, on a proposed path that it didn't follow. That may belong to only a part of the step or lead to a poorer product, or the barrier may be that much lower.", "In the adsorbed complex, from which the barrier counts, the gas is bonded to Al42, Al44 and F182 and not to the reacting site. In r²SCAN+rVV10 1.68 eV of that value is its move from there to the path's start."]}, "run_times": ["search for a molecule's low forms with the learned potential OrbMol-v2, 2 runs (5 atoms): 14 to 16 s each on 8 vCPUs (AMD EPYC).", "search for the step's paths with the learned potential PET-MAD and D3(BJ) (201 atoms): 14,510 s on 16 vCPUs (AMD EPYC).", "r²SCAN+rVV10 relaxation, with the learned potential PET-MAD choosing the steps, 9 runs (196 to 201 atoms): 95 to 327 s each on 16 vCPUs (AMD EPYC).", "r²SCAN+rVV10 single point, with a search for lower electronic states, 12 runs (196 to 201 atoms): 83 to 292 s each on 16 vCPUs (AMD EPYC).", "r²SCAN+rVV10 relaxation of a molecule in the DFT code, with the learned potential PET-MAD choosing the steps, 3 runs (5 atoms): 19 to 22 s each on 8 vCPUs (AMD EPYC).", "r²SCAN+rVV10 single point of a molecule in the DFT code, with a search for lower electronic states, 5 runs (5 atoms): 30 to 44 s each on 8 vCPUs (AMD EPYC).", "r²SCAN+rVV10 search for saddles and their ends in the DFT code, with the learned potential PET-MAD choosing the steps (201 atoms): 2,591 s on 16 vCPUs (Intel Xeon).", "rev-vdW-DF2 single point of a molecule in the DFT code, with a search for lower electronic states, 4 runs (5 atoms): 15 to 27 s each on 8 vCPUs (AMD EPYC).", "RPBE single point of a molecule in the DFT code, with a search for lower electronic states, 4 runs (5 atoms): 8 to 14 s each on 8 vCPUs (AMD EPYC).", "HSE06-D3(BJ) single point of a molecule in the DFT code, with a search for lower electronic states, 2 runs (5 atoms): 21 to 23 s each on 8 vCPUs (AMD EPYC).", "ωB97M-V single point of a molecule in the DFT code, with a search for lower electronic states, 2 runs (5 atoms): 53 to 58 s each on 8 vCPUs (AMD EPYC).", "rev-vdW-DF2 single point, with a search for lower electronic states, 3 runs (196 atoms): 75 to 115 s each on 16 vCPUs (AMD EPYC).", "RPBE single point, with a search for lower electronic states, 3 runs (196 atoms): 58 to 93 s each on 16 vCPUs (AMD EPYC, Intel Xeon).", "HSE06-D3(BJ) single point, with a search for lower electronic states, 3 runs (196 atoms): 17 to 22 s each on one H200.", "ωB97M-V single point, with a search for lower electronic states, 3 runs (196 atoms): 41 to 52 s each on one H200.", "rev-vdW-DF2 single points on 4 structures in the DFT code, with a search for lower electronic states (201 atoms): 257 s on 16 vCPUs (AMD EPYC).", "RPBE single points on 4 structures in the DFT code, with a search for lower electronic states (201 atoms): 308 s on 16 vCPUs (Intel Xeon).", "HSE06-D3(BJ) single points on 4 structures in the DFT code, with a search for lower electronic states (201 atoms): 66 s on one H200.", "ωB97M-V single points on 4 structures in the DFT code, with a search for lower electronic states (201 atoms): 158 s on one H200.", "r²SCAN+rVV10 force constants by finite differences in the DFT code, 5 runs (196 to 201 atoms): 530 to 1,437 s each on 16 vCPUs (AMD EPYC, Intel Xeon).", "r²SCAN+rVV10 force constants by finite differences in the DFT code, 2 runs (5 atoms): 84 to 97 s each on 8 vCPUs (AMD EPYC).", "search for bound states with the learned potential PET-MAD and D3(BJ) (201 atoms): 759 s on 16 vCPUs (AMD EPYC).", "search for low forms with the learned potential PET-MAD and D3(BJ) (196 atoms): 1,807 s on 16 vCPUs (Intel Xeon).", "r²SCAN+rVV10 relaxation of a molecule in the DFT code, with the learned potential OrbMol-v2 choosing the steps, 2 runs (5 atoms): 15 to 17 s each on 16 vCPUs (AMD EPYC).", "HSE06-D3(BJ) single point of a molecule in the DFT code, with a search for lower electronic states (5 atoms): 10 s on one H100.", "ωB97M-V single point of a molecule in the DFT code, with a search for lower electronic states, 2 runs (5 atoms): 13 to 16 s each on one H200.", "HSE06-D3(BJ) single point of a molecule in the DFT code, with a search for lower electronic states (5 atoms): 14 s on one H200."]}